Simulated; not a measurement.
{"formula": "CaAu2ZnGa", "space_group": "I-4m2", "property": "relaxed structure and formation energy", "method": {"name": "r²SCAN", "program": "our DFT code", "known_error": "On alloys and other crystals with few anions or none in our tests, it missed measured formation enthalpies by 0.05 eV per atom and volumes by 1.5% on average. Its competing phases and elements may have used one too. Put on one zero, their energies agreed within 0.13 meV per atom in nine of ten, but about one magnetic run in fifty ended in another state."}, "notes": ["A learned potential took the relaxation's first steps, and DFT finished it. No distortion of lower symmetry was looked for, except any that an order of spins or orbitals brings, so the crystal may be unstable against one.", "The values with spin–orbit coupling rest on a further run, with no atom moved. All the others leave it out. In our tests on six compounds, our DFT code and VASP differed by 0.01 eV per atom on average in the coupling's effect on the formation energy.", "The hull is built from a list of measured and predicted phases of these elements, in the same method. Most of those were relaxed by a learned potential and then loosely by DFT, which in a few left the potential's cell as it was.", "In our tests the cohesive energies of 22 transition metals missed by 0.4 eV per atom on average, and a compound carries its elements' errors in proportion.", "The states at the Fermi level are averaged over about 0.1 eV.", "The formation energy is relative to fcc Ca, fcc Au, hcp Zn and α-Ga.", "Our list of phases has no other structure of this formula, so none was compared."], "values": {"formation_energy_eV_per_atom": -0.564, "energy_above_hull_meV_per_atom": 15, "cohesive_energy_eV_per_atom": 3.21, "band_gap_eV": 0.0, "states_at_fermi_level_per_eV_per_atom": 0.45, "unenhanced_sommerfeld_coefficient_mJ_per_K2_per_mol_of_atoms": 1.06, "density_g_per_cm3": 9.36, "volume_Å3_per_atom": 20.18, "magnetic_order": "none", "formation_energy_with_spin_orbit_eV_per_atom": -0.584, "band_gap_with_spin_orbit_eV": 0.0, "states_at_fermi_level_with_spin_orbit_per_eV_per_atom": 0.44, "dimensions_of_bonding": 3, "is_polar": false, "nearest_neighbours_Å": {"Au–Ga": 2.61, "Au–Zn": 2.61, "Ca–Au": 3.22}, "neighbours": {"Ca": "8 Au at 3.22 Å, 4 Zn at 3.61 Å and 4 Ga at 3.61 Å", "Au": "2 Zn at 2.61 Å, 2 Ga at 2.61 Å, 1 Au at 2.74 Å and 4 Ca at 3.22 Å", "Zn": "4 Au at 2.61 Å, 4 Ga at 2.91 Å and 4 Ca at 3.61 Å", "Ga": "4 Au at 2.61 Å, 4 Zn at 2.91 Å and 4 Ca at 3.61 Å"}, "lowest_mixture_of_other_formulas": [{"formula": "CaAu2Ga2", "space_group": "P4/nmm", "share_of_atoms": 0.278, "formation_energy_eV_per_atom": -0.605, "structure_is_by_analogy": true}, {"formula": "Ca3Au4Ga4", "space_group": "Immm", "share_of_atoms": 0.244, "formation_energy_eV_per_atom": -0.697, "structure_is_from": "Alexandria"}, {"formula": "Ca2Au6Zn3", "space_group": "R-3c", "share_of_atoms": 0.244, "formation_energy_eV_per_atom": -0.567, "structure_is_by_analogy": true}, {"formula": "CaAu2Zn4", "space_group": "P4_2/mnm", "share_of_atoms": 0.233, "formation_energy_eV_per_atom": -0.439, "structure_is_from": "Alexandria"}], "energy_above_that_mixture_meV_per_atom": 15}, "structure": {"cell": {"a": 4.122, "c": 11.877}, "sites": [["Ca", "2a", 0, 0, 0], ["Au", "4e", 0, 0, 0.3849], ["Zn", "2c", 0, 0.5, 0.25], ["Ga", "2d", 0, 0.5, 0.75]], "relaxed_in": "r²SCAN", "before_relaxation": {"source": "a calculated one from the Alexandria database", "space_group": "I-4m2", "cell": {"a": 4.108, "c": 12.335}, "sites": [["Ca", "2a", 0, 0, 0], ["Au", "4e", 0, 0, 0.3876], ["Zn", "2c", 0, 0.5, 0.25], ["Ga", "2d", 0, 0.5, 0.75]]}}, "notes_on_the_results": {"notes": ["No lower state came from starting with parallel spins."]}, "run_times": {"relaxation_and_ground_state": ["The learned potential PET-MAD, first guess at the structure, which DFT may not use (5 atoms): 14 s on 4 vCPUs (AMD EPYC).", "Our DFT code, r²SCAN single point, 5 runs (5 atoms): from 9 s (100 k-points, spin-polarised) to 13 s (864 k-points) on 4 vCPUs (AMD EPYC), summing to 53 s.", "Our DFT code, r²SCAN relaxation (5 atoms, 400 k-points, 7 steps): 19 s on 4 vCPUs (AMD EPYC).", "Our DFT code, r²SCAN single point with band energies (5 atoms, 512 k-points, bands at 187 k-points): 26 s on 4 vCPUs (AMD EPYC).", "Our DFT code, r²SCAN single point with density of states (5 atoms, 243 k-points, 1,944-point k-mesh for the density of states): 22 s on 4 vCPUs (AMD EPYC).", "Our DFT code, r²SCAN+SOC single point with density of states (5 atoms, 243 k-points, 1,944-point k-mesh for the density of states): 23 s on 16 vCPUs (AMD EPYC).", "Together these used 15 vCPU-minutes."]}}